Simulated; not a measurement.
{"formula": "Ba6ZnMn2Cl6F12", "space_group": "P-3", "property": "relaxed structure and formation energy", "method": {"name": "r²SCAN+U (U = 1.7 eV on Mn)", "program": "dft", "known_error": "On oxides and halides with a U in our tests, it missed measured formation enthalpies by 0.03 eV per atom and volumes by 1% on average. Its competing phases and elements may have used any of our builds. Put on one zero, their energies agreed within 0.13 meV per atom in nine of ten, but about one magnetic run in fifty ended in another state."}, "notes": ["A learned potential took the relaxation's first steps, and DFT finished it. No distortion of lower symmetry was looked for, except any that an order of spins or orbitals brings, so the crystal may be unstable against one.", "The hull is built from a list of measured and predicted phases of these elements, in the same method. Most of those were relaxed by a learned potential and then loosely by DFT, which in a few left the potential's cell as it was.", "The energies of the metals with a U, and of O₂, F₂ and Cl₂, each have a shift that is fitted to measured formation enthalpies.", "In our tests on fluorides of Cr and Co, the method favoured the metal's higher valence by about 0.2 eV per metal atom, which bears on the energy above the hull.", "A label such as F1 counts that element's sites, in the structure's order.", "Our list of phases has no other structure of this formula, so none was compared.", "The relaxed crystal is itself among the listed phases, one from the Materials Project.", "In our tests on five chlorides and bromides, the gap in r²SCAN with a U was up to 1.5 eV too narrow. We have tested no fluoride, whose gap may be several eV too narrow.", "r²SCAN+U can choose the wrong magnetic order, or give one to a crystal that really has none."], "caution": "Some of these results are doubtful; see the notes after them.", "structure": {"cell": {"a": 10.085, "c": 5.862}, "sites": [["Ba", "6g", 0.0918, 0.4037, 0.2522], ["Zn", "1a", 0, 0, 0], ["Mn", "2d", "1/3", "2/3", 0.7523], ["Cl", "6g", 0.0499, 0.225, 0.7651], ["F", "6g", 0.1604, 0.6398, 0.9873], ["F", "6g", 0.1614, 0.6439, 0.5144]], "relaxed_in": "r²SCAN+U (U = 1.7 eV on Mn)", "before_relaxation": {"source": "a calculated one from the Materials Project", "space_group": "P-3", "cell": {"a": 10.243, "c": 5.931}, "sites": [["Ba", "6g", 0.0917, 0.4027, 0.2501], ["Zn", "1a", 0, 0, 0], ["Mn", "2d", "1/3", "2/3", 0.7508], ["Cl", "6g", 0.0491, 0.2223, 0.765], ["F", "6g", 0.1607, 0.6412, 0.9867], ["F", "6g", 0.1606, 0.6424, 0.5135]]}}, "values": {"formation_energy_eV_per_atom": -3.375, "energy_above_hull_meV_per_atom": 0, "band_gap_eV": 4.21, "gap_is_direct": true, "least_direct_gap_eV": 4.21, "density_g_per_cm3": 4.63, "volume_Å3_per_atom": 19.12, "magnetic_order": "ferromagnetic", "kind_of_order_is_decided_in_this_method": false, "net_moment_μB_per_formula_unit": 10.0, "dimensions_of_bonding": 3, "is_polar": false, "nearest_neighbours_Å": {"Mn–F": 2.13, "Zn–Cl": 2.48, "Ba–F": 2.63}, "neighbours": {"Ba": "6 F at 2.63 to 2.82 Å and 4 Cl at 3.20 to 3.42 Å", "Zn": "6 Cl at 2.48 Å [ZnCl₆ octahedron]", "Mn": "6 F (3 at 2.13 and 3 at 2.15 Å) [MnF₆ trigonal prism]", "Cl": "1 Zn at 2.48 Å and 4 Ba at 3.20 to 3.42 Å", "F1": "1 Mn at 2.13 Å and 3 Ba (1 at 2.63, 1 at 2.74 and 1 at 2.82 Å)", "F2": "1 Mn at 2.15 Å and 3 Ba (1 at 2.65, 1 at 2.72 and 1 at 2.78 Å)"}, "shortest_distances_of_other_pairs_Å": {"Ba–Mn": 3.89, "Ba–Zn": 3.98}, "lowest_mixture_of_other_formulas": [{"formula": "BaClF", "space_group": "P4/nmm", "share_of_atoms": 0.639, "formation_energy_eV_per_atom": -3.636, "structure_is_from": "the Materials Project"}, {"formula": "MnF2", "space_group": "P4_2/mnm", "share_of_atoms": 0.222, "formation_energy_eV_per_atom": -2.953, "structure_is_from": "the Materials Project"}, {"formula": "Ba2Zn7F18", "space_group": "P-1", "share_of_atoms": 0.125, "formation_energy_eV_per_atom": -2.982, "structure_is_from": "the Materials Project"}, {"formula": "ZnCl2", "space_group": "I-42d", "share_of_atoms": 0.014, "formation_energy_eV_per_atom": -1.365, "structure_is_from": "the Materials Project"}], "energy_above_that_mixture_meV_per_atom": -4}, "notes_on_the_results": {"notes": ["The lowest orders that were compared lie within 1 meV per magnetic atom of each other, so in this method the crystal would order only below about 10 K, if at all, unless other pairs of spins couple more strongly.", "Through its 4 Cl and 6 F, Ba shares faces with 4 Ba and 1 Zn, edges with 4 Ba and 3 Mn, and corners with 4 Ba and 1 Zn. Through its 6 Cl, Zn shares faces with 6 Ba, and corners with 6 Ba. Through its 6 F, Mn shares edges with 9 Ba.", "The formation energy is relative to bcc Ba, hcp Zn, Mn's fitted energy, Cl₂'s fitted energy and F₂'s fitted energy.", "The magnetic order is undecided, since the lowest states are too close to rank with confidence.", "The gap depends on the order: in r²SCAN+U and on the same k-points, another state, with opposed spins and no net moment, has a gap that is 0.08 eV wider.", "Occupations of the d shells' natural orbitals, out of 1 for each spin, with U = 1.7 eV on Mn: Mn, majority 1.00 × 5 and minority 0.06 × 2, 0.03 × 3.", "The band gap is direct, at Γ. Both edges of the gap belong to the majority spin."]}, "run_times": {"relaxation_and_ground_state": ["The learned potential PET-OMat, first guess at the structure, which DFT may not use (27 atoms): 7 s on 4 vCPUs (AMD EPYC).", "r²SCAN+U single point, 7 runs (spin-polarised): from 6 s (54 atoms, 2×2×2 k-mesh, light settings) to 27 s (27 atoms, 112 k-points) on 16 vCPUs, summing to 1.7 min.", "r²SCAN+U single point, 4 runs (spin-polarised, light settings): from 13 s (27 atoms, 16 k-points) to 47 s (54 atoms, 8 k-points) on 4 vCPUs, summing to 1.8 min.", "r²SCAN+U relaxation (27 atoms, 24 k-points, spin-polarised, 5 steps): 11 s on 16 vCPUs (AMD EPYC).", "r²SCAN+U single point with band energies, 2 runs (27 atoms, 112 k-points, spin-polarised): 18 s (bands at 4 k-points) and 71 s (bands at 32 k-points) on 16 vCPUs.", "Together these used 61 vCPU-minutes."]}}